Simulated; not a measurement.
{"formula": "Sr2Si", "space_group": "Fm-3m", "property": "relaxed structure and formation energy", "method": {"name": "r²SCAN", "program": "dft", "known_error": "On alloys and other crystals with few anions or none in our tests, it missed measured formation enthalpies by 0.05 eV per atom and volumes by 1.5% on average. Its competing phases and elements may have used one too. Put on one zero, their energies agreed within 0.13 meV per atom in nine of ten, but about one magnetic run in fifty ended in another state."}, "notes": ["A learned potential took the relaxation's first steps, and DFT finished it. No distortion of lower symmetry was looked for, except any that an order of spins or orbitals brings, so the crystal may be unstable against one.", "The hull is built from a list of measured and predicted phases of these elements, in the same method. Most of those were relaxed by a learned potential and then loosely by DFT, which in a few left the potential's cell as it was.", "The formation energy is relative to fcc Sr (ferromagnetic in r²SCAN, unlike the real metal; the moments lower it by about 8 meV per atom) and diamond Si."], "caution": "Some of these results are doubtful; see the notes after them.", "values": {"formation_energy_eV_per_atom": -0.457, "energy_above_hull_meV_per_atom": 6, "cohesive_energy_eV_per_atom": 3.21, "band_gap_eV": 0.54, "gap_is_direct": true, "least_direct_gap_eV": 0.54, "density_g_per_cm3": 3.04, "volume_Å3_per_atom": 37.0, "magnetic_order": "none", "dimensions_of_bonding": 3, "is_polar": false, "nearest_neighbours_Å": {"Sr–Si": 3.3}, "neighbours": {"Sr": "4 Si at 3.30 Å and 6 Sr at 3.81 Å", "Si": "8 Sr at 3.30 Å [cube]"}, "lowest_mixture_of_other_formulas": [{"formula": "Sr5Si3", "space_group": "I4/mcm", "share_of_atoms": 0.889, "formation_energy_eV_per_atom": -0.482, "structure_is_from": "the Materials Project"}, {"formula": "Sr", "share_of_atoms": 0.111}], "energy_above_that_mixture_meV_per_atom": -29}, "measured": ["Measured on Sr2Si (Pnma): formation enthalpy -119.1 kJ/mol (powder, 298 K, Knudsen effusion mass spectrometry and weight loss).", "Measured on Sr2Si (Pnma): formation enthalpy -119.1 kJ/mol, or -0.4115 eV/atom (powder, 298 K, Knudsen effusion mass spectrometry and weight loss).", "Measured on Sr2Si (Pnma): formation enthalpy -0.4115 eV/atom (powder, 298 K, Knudsen effusion mass spectrometry and weight loss).", "Measured on Sr2Si (Pnma): volume 33.35 Å³/atom (diffraction)."], "structure": {"cell": {"a": 7.629}, "sites": [["Sr", "8c", 0.25, 0.25, 0.25], ["Si", "4a", 0, 0, 0]], "relaxed_in": "r²SCAN", "before_relaxation": {"source": "a calculated one from the Alexandria database", "space_group": "Fm-3m", "cell": {"a": 7.633}, "sites": [["Sr", "8c", 0.25, 0.25, 0.25], ["Si", "4a", 0, 0, 0]]}}, "notes_on_the_results": {"notes": ["With a gap as narrow as this crystal's, r²SCAN can put the wrong valley lowest, as it does in Ge.", "The crystal lies 6 meV per atom above another structure of this formula, a measured one (COD 1520913) in space group Pnma. That structure has a formation energy of −0.463 eV per atom and 33.3 Å³ per atom, and is listed with 12 atoms in its primitive cell. On its own mesh of k-points, that structure's gap is 0.6 eV in r²SCAN (a full calculation, which looks between those k-points, may find it up to 1 eV narrower, or closed).", "The relaxed crystal is itself among the listed phases, one built by analogy with a form of Ca₂Si.", "No moments survive from a start with parallel spins.", "The band gap is direct, at X.", "At its size, the gap in r²SCAN is typically 20 to 40% too narrow, by our tests, and can be under half the real one."]}, "run_times": {"relaxation_and_ground_state": ["The learned potential PET-MAD, first guess at the structure, which DFT may not use (3 atoms): 12 s on 4 vCPUs (AMD EPYC).", "r²SCAN single point (3 atoms, 5×5×5 k-mesh, spin-polarised): 7 s on 4 vCPUs (AMD EPYC).", "r²SCAN relaxation, 2 runs (3 atoms): 6 s (6×6×6 k-mesh, 4 steps) and 7 s (7×7×7 k-mesh, 2 steps) on 4 vCPUs (AMD EPYC).", "r²SCAN single point with band energies, 2 runs (3 atoms, 6×6×6 k-mesh): 5 s (bands at 4 k-points) and 7 s (bands at 47 k-points) on 4 vCPUs (AMD EPYC).", "Together these used 2.9 vCPU-minutes."]}}